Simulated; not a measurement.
{"formula": "C15H10Cl2O", "space_group": "P-1", "property": "spin–orbit splittings at the band edges", "method": {"name": "r²SCAN with spin–orbit coupling", "program": "dft", "known_error": "In our tests on 11 semiconductors with no atom heavier than tellurium, r²SCAN's split-off energies were typically 5% under the measured ones (in Carrier and Wei, arXiv:cond-mat/0403409), while its gaps are usually too narrow, and its spin splittings have had only one test against measurement (Sakano et al., arXiv:1205.3005)."}, "notes": ["The bands, and so the gap, were made self-consistent with spin–orbit coupling, with no atom moved.", "The crystal has an inversion, which with time reversal keeps every level twofold, so no band's spins are split.", "Coordinates of k are in the reciprocal axes of the conventional cell.", "The remaining notes are on the crystal's structure and ground state.", "In a crystal of molecules, the gap in r²SCAN+rVV10 was typically 35 to 45% narrower than by G₀W₀ in our tests."], "values": {"r²SCAN_gap_without_the_coupling_eV": 2.28, "r²SCAN_gap_with_the_coupling_eV": 2.27, "valence_top_at": "near k = (0.33, 0.42, 0)", "conduction_bottom_at": "zone-boundary point k = (0.5, −0.5, 0.5)", "valence_spin_splitting_meV": 0, "valence_spin_splitting_coefficient_α_eV_Å": 0, "conduction_spin_splitting_meV": 0, "conduction_spin_splitting_coefficient_α_eV_Å": 0}, "structure": {"cell": {"a": 5.83, "b": 7.149, "c": 14.552, "alpha": 102, "beta": 95.1, "gamma": 93.11}, "sites": [["C", "2i", -0.0008, 0.206, 0.4623], ["C", "2i", 0.0163, 0.0714, 0.2918], ["C", "2i", 0.0684, 0.6373, 0.3773], ["C", "2i", 0.0838, 0.0309, 0.7951], ["C", "2i", 0.1025, 0.519, 0.2084], ["C", "2i", 0.114, 0.903, 0.6309], ["C", "2i", 0.152, 0.7069, 0.4679], ["C", "2i", 0.1977, 0.5436, 0.3025], ["C", "2i", 0.2217, 0.4368, 0.1338], ["C", "2i", 0.3099, 0.1116, 0.8071], ["C", "2i", 0.3416, 0.9827, 0.642], ["C", "2i", 0.4161, 0.477, 0.3202], ["C", "2i", 0.4365, 0.0878, 0.7297], ["C", "2i", 0.4381, 0.3744, 0.1539], ["C", "2i", 0.465, 0.6089, 0.7535], ["H", "2i", 0.0666, 0.4318, 0.8063], ["H", "2i", 0.1118, 0.3432, 0.6426], ["H", "2i", 0.1476, 0.4189, 0.0614], ["H", "2i", 0.1921, 0.134, 0.3009], ["H", "2i", 0.3332, 0.7016, 0.491], ["H", "2i", 0.2988, 0.664, 0.7401], ["H", "2i", 0.3849, 0.1904, 0.8759], ["H", "2i", 0.3884, 0.8485, 0.2614], ["H", "2i", 0.445, 0.9654, 0.583], ["H", "2i", 0.4928, 0.4909, 0.3922], ["O", "2i", 0.2112, 0.222, 0.4779], ["Cl", "2i", 0.0729, 0.9393, 0.1074], ["Cl", "2i", 0.4094, 0.7295, 0.9381]], "relaxed_in": "r²SCAN+rVV10", "starting_structure": "a measured one from the Crystallography Open Database"}, "ground_state": {"method": "r²SCAN+rVV10", "program": "dft", "energy_above_hull_meV_per_atom": 218, "magnetic_order": "none"}, "notes_on_the_results": {"notes": ["Without the coupling, neither edge is a threefold level that lies clear of the other bands, so no split-off energy is given."]}, "run_times": {"this_property": ["r²SCAN single point, 2 runs (56 atoms): 6 s (24 k-points) and 15 s (72 k-points) on 16 vCPUs (AMD EPYC).", "r²SCAN single point with band energies, 2 runs (56 atoms, 24 k-points): 8 s (bands at 22 k-points) and 24 s (bands at 54 k-points) on 16 vCPUs.", "r²SCAN+SOC single point with band energies (56 atoms, 24 k-points, with a search for the band edges over many further k-points): 24 s on 16 vCPUs (Intel Xeon).", "Together these used 21 vCPU-minutes."]}}